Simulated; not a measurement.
{"formula": "Ba3Ga2Sn4", "space_group": "C2/m", "property": "electric field gradients and quadrupole couplings", "method": {"name": "r²SCAN", "program": "dft", "known_error": "In our tests on 74 crystals, 83 quadrupole couplings of various elements lay typically 10% from the measured ones, and within 25% four times in five, though small ones can be far off."}, "notes": ["The gradients are for atoms at rest. Vzz is the tensor's principal value of largest size. A coupling is the size of eQVzz/h, for the isotope's tabulated quadrupole moment Q (Stone, IAEA, INDC(NDS)-0833, 2021). A site's number counts its element's sites in the structure's order.", "Spin–orbit coupling is left out, which can move the gradients at and beside Sn. In our tests it moved some heavy elements' by next to nothing, and Bi's in Bi₂Se₃ by over half.", "At Ba1, Ba2, Sn1 and Sn2, a coarser mesh of k-points may change the gradient by up to a quarter, or by 0.04 × 10²¹ V/m² where it is small."], "structure": {"cell": {"a": 13.416, "b": 4.627, "c": 9.648, "beta": 92.91}, "sites": [["Ba", "2a", 0, 0, 0], ["Ba", "4i", 0.339, 0, 0.3378], ["Ga", "4i", 0.4233, 0, 0.7551], ["Sn", "4i", 0.0775, 0, 0.3982], ["Sn", "4i", 0.2584, 0, 0.9109]], "relaxed_in": "r²SCAN", "starting_structure": "a calculated one from the Alexandria database"}, "values": {"sites": {"Ba1": {"Vzz_1e21_V_per_m2": 2.93, "asymmetry": 0.05, "isotope": "137Ba", "quadrupole_coupling_size_MHz": 16.7, "highest_NQR_line_MHz": 8.36}, "Ba2": {"Vzz_1e21_V_per_m2": 2.28, "asymmetry": 0.16, "isotope": "137Ba", "quadrupole_coupling_size_MHz": 13.0, "highest_NQR_line_MHz": 6.54}, "Ga": {"Vzz_1e21_V_per_m2": 1.94, "asymmetry": 0.14, "Vzz_axis": "at 62° to its shortest bond (to Sn)", "isotope": "69Ga", "quadrupole_coupling_size_MHz": 8.0, "highest_NQR_line_MHz": 4.01}, "Sn1": {"Vzz_1e21_V_per_m2": 8.51, "asymmetry": 0.53}, "Sn2": {"Vzz_1e21_V_per_m2": -8.38, "asymmetry": 0.78}}}, "ground_state": {"method": "r²SCAN", "program": "dft", "energy_above_hull_meV_per_atom": 14, "magnetic_order": "none"}, "notes_on_the_results": {"notes": ["By Löwdin's projections, Ga's p orbital along the axis of Vzz holds 0.75 electrons, and the two across it 0.72 each on average. These counts move charge from anions to cations, so they compare only between sites with like neighbours, and to about 0.03 electron. In our tests an imbalance of under 0.2 electron followed the gradient poorly."]}, "run_times": {"this_property": ["r²SCAN single point with electric field gradients, 2 runs (9 atoms): 22 s (750 k-points) and 42 s (1,296 k-points) on 16 vCPUs (AMD EPYC).", "r²SCAN single point (9 atoms, 324 k-points): 19 s on 16 vCPUs (AMD EPYC).", "Together these used 22 vCPU-minutes."]}}